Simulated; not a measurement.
{"formula": "MgNi12B5", "space_group": "Immm", "property": "electric field gradients and quadrupole couplings", "method": {"name": "r²SCAN", "program": "our DFT code", "known_error": "In our tests on 74 crystals, 83 quadrupole couplings of various elements lay typically 10% from the measured ones, and within 25% four times in five, though small ones can be far off."}, "notes": ["The gradients are for atoms at rest. Vzz is the tensor's principal value of largest size. A coupling is the size of eQVzz/h, for the isotope's tabulated quadrupole moment Q (Stone, IAEA, INDC(NDS)-0833, 2021). A site's number counts its element's sites in the structure's order."], "caution": "Some of these results are doubtful; see the notes after them.", "values": {"sites": {"Mg": {"Vzz_1e21_V_per_m2": -0.81, "asymmetry": 0.72, "isotope": "25Mg", "quadrupole_coupling_size_MHz": 3.89, "highest_NQR_line_MHz": 1.08}, "Ni1": {"Vzz_1e21_V_per_m2": 3.33, "asymmetry": 0.48, "isotope": "61Ni", "quadrupole_coupling_size_MHz": 13.1, "highest_NQR_line_MHz": 6.77}, "Ni2": {"Vzz_1e21_V_per_m2": 3.9, "asymmetry": 0.91, "isotope": "61Ni", "quadrupole_coupling_size_MHz": 15.3, "highest_NQR_line_MHz": 8.64}, "Ni3": {"Vzz_1e21_V_per_m2": 3.66, "asymmetry": 0.8, "isotope": "61Ni", "quadrupole_coupling_size_MHz": 14.4, "highest_NQR_line_MHz": 7.91}, "B1": {"Vzz_1e21_V_per_m2": -0.84, "asymmetry": 0.17, "Vzz_axis": "along c", "isotope": "11B", "quadrupole_coupling_size_MHz": 0.82, "highest_NQR_line_MHz": 0.412}, "B2": {"Vzz_1e21_V_per_m2": 0.73, "asymmetry": 0.92, "Vzz_axis": "along b (towards a neighbouring B)", "isotope": "11B", "quadrupole_coupling_size_MHz": 0.714, "highest_NQR_line_MHz": 0.404}, "B3": {"Vzz_1e21_V_per_m2": 0.61, "asymmetry": 0.16, "Vzz_axis": "along b", "isotope": "11B", "quadrupole_coupling_size_MHz": 0.597, "highest_NQR_line_MHz": 0.3}}}, "structure": {"cell": {"a": 6.65, "b": 6.672, "c": 7.52}, "sites": [["Mg", "2a", 0, 0, 0], ["Ni", "8l", 0, 0.1867, 0.2788], ["Ni", "8m", 0.313, 0, 0.1796], ["Ni", "8n", 0.218, 0.3183, 0], ["B", "2c", 0.5, 0.5, 0], ["B", "4h", 0, 0.3539, 0.5], ["B", "4j", 0.5, 0, 0.3824]], "relaxed_in": "r²SCAN", "starting_structure": "a calculated one from the Alexandria database"}, "ground_state": {"method": "r²SCAN", "program": "our DFT code", "energy_above_hull_meV_per_atom": 95, "magnetic_order": "none"}, "notes_on_the_results": {"notes": ["By Löwdin's projections, B1's p orbital along the axis of Vzz holds 1.01 electrons, and the two across it 0.87 each on average; B2's p orbital along the axis of Vzz holds 0.81 electrons, and the two across it 1.00 each on average; B3's p orbital along the axis of Vzz holds 0.95 electrons, and the two across it 0.96 each on average. These counts move charge from anions to cations, so they compare only between sites with like neighbours, and to about 0.03 electron. In our tests an imbalance of under 0.2 electron followed the gradient poorly.", "The gradient at Ni1, Ni2 and Ni3 is less sure than the known error says. In our repeats of gradients over 0.3 × 10²¹ V/m² that passed our other checks, our DFT code's and VASP's sizes differed by over a quarter at 17 of 48 sites of Ni and 12 of 44 of Ir, against 4% of all others.", "At Mg, Ni1, Ni2 and Ni3, a coarser mesh of k-points may change the gradient by up to a quarter, or by 0.04 × 10²¹ V/m² where it is small.", "Where the asymmetry is near 1, Vzz's sign and axis say little."]}, "run_times": {"this_property": ["Our DFT code, r²SCAN single point with electric field gradients, 2 runs (18 atoms): 28 s (8×8×8 k-mesh) and 34 s (11×11×11 k-mesh) on 16 vCPUs (Intel Xeon).", "Our DFT code, r²SCAN single point (18 atoms, 8×8×8 k-mesh): 29 s on 16 vCPUs (Intel Xeon).", "Together these used 24 vCPU-minutes."]}}